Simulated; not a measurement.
{"formula": "Al2SbAs", "space_group": "P-4m2", "property": "electric field gradients and quadrupole couplings", "method": {"name": "r²SCAN+rVV10", "program": "dft", "known_error": "In our tests on 74 crystals, 83 quadrupole couplings of various elements lay typically 10% from the measured ones, and within 25% four times in five, though small ones can be far off."}, "notes": ["The gradients are for atoms at rest. Vzz is the tensor's principal value of largest size. A coupling is the size of eQVzz/h, for the isotope's tabulated quadrupole moment Q (Stone, IAEA, INDC(NDS)-0833, 2021).", "Spin–orbit coupling is left out, which can move the gradients at and beside Sb. In our tests it moved some heavy elements' by next to nothing, and Bi's in Bi₂Se₃ by over half.", "The remaining notes are on the crystal's structure and ground state.", "Without spin–orbit coupling, a narrow gap in r²SCAN+rVV10 of a compound of Sb, Te, Hg or Tl can be too wide as well as too narrow.", "With spin–orbit coupling a gap in r²SCAN+rVV10 is usually too narrow, so it needn't be nearer the real one than the gap without."], "structure": {"cell": {"a": 4.177, "c": 5.92}, "sites": [["Al", "2g", 0, 0.5, 0.2692], ["Sb", "1a", 0, 0, 0], ["As", "1c", 0.5, 0.5, 0.5]], "relaxed_in": "r²SCAN+rVV10", "starting_structure": "an ordered model of a disordered alloy, made by putting other elements into a structure from the Materials Project or the Crystallography Open Database and relaxing it with the learned potential PET-OMat"}, "values": {"sites": {"Al": {"Vzz_1e21_V_per_m2": -0.22, "asymmetry": 0.05, "isotope": "27Al", "quadrupole_coupling_size_MHz": 0.766, "highest_NQR_line_MHz": 0.23}, "Sb": {"Vzz_1e21_V_per_m2": 4.0, "asymmetry": 0.0, "isotope": "121Sb", "quadrupole_coupling_size_MHz": 52.6, "highest_NQR_line_MHz": 15.8}, "As": {"Vzz_1e21_V_per_m2": -2.72, "asymmetry": 0.0, "Vzz_axis": "along c", "isotope": "75As", "quadrupole_coupling_size_MHz": 20.5, "highest_NQR_line_MHz": 10.2}}}, "ground_state": {"method": "r²SCAN+rVV10", "program": "dft", "energy_above_hull_meV_per_atom": 37, "magnetic_order": "none"}, "notes_on_the_results": {"notes": ["By Löwdin's projections, As's p orbital along the axis of Vzz holds 1.31 electrons, and the two across it 1.28 each on average. These counts move charge from anions to cations, so they compare only between sites with like neighbours, and to about 0.03 electron. In our tests an imbalance of under 0.2 electron followed the gradient poorly."]}, "run_times": {"this_property": ["r²SCAN+rVV10 single point with electric field gradients (4 atoms, 392 k-points): 6 s on 4 vCPUs (AMD EPYC).", "r²SCAN+rVV10 single point (4 atoms, 392 k-points): 6 s on 4 vCPUs (AMD EPYC).", "Together these used 48 vCPU-seconds."]}}